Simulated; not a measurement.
{"fragment": "SiClOCH(CH2N(CH3)2)(CH3)", "formula": "SiC5H12NOCl", "face": "NiSi₂(111)", "about": "Part of a network of reactions for the thermal atomic layer deposition of NiSi2 on itself. The slab was cut from the crystal at rev-vdW-DF2's lattice (a = 5.437 Å), and is 10.9 Å thick, with its lowest 50% of atoms held and Si outermost. In rev-vdW-DF2 it had the lowest surface energy of 18 endings of 9 low-index faces that aren't polar, each in its smallest cell, at chemical potentials midway between those of the film's equilibria with its two neighbouring solids. In rev-vdW-DF2's tests of this slab with Cl, CO and an adatom, a finer k-mesh than the energies' moved an energy of adsorption by up to 0.02 eV (2.5%), a wider cell (where the site was the same) by 0.009 eV (1.1%), and more held layers by 0.01 eV (1.2%), where the percentages are of those energies' mean size.", "method": "Plane-wave PAW DFT. rev-vdW-DF2 made the structures and vibrations, from starts that learned potentials proposed, and r²SCAN+rVV10, optB88-vdW and RPBE are single points on those structures. optB88-vdW is close kin to rev-vdW-DF2, so their agreement shows little, and RPBE has no dispersion, so it binds large fragments too weakly. A star marks what is adsorbed. Each fragment is alone in its cell on a clean face, where a film that grows is crowded and rough. Energies are electronic, with no zero-point energy unless they say so. The slab is Ni36Si72, with its lowest 54 atoms held, in a cell of 1.15 nm² by 30 Å, with a dipole correction. Its k-mesh is 2×2 shifted for structures and 3×3 shifted for energies, which are extrapolated from a Gaussian smearing of 0.2 eV. Each energy had a search for lower electronic states. rev-vdW-DF2's also tested for a magnet, and the other methods have spin only where it found one. Free molecules and solids were relaxed in rev-vdW-DF2 too, in cells and meshes of their own, and each method has one cutoff for them and the slab. Atoms count as bonded within 1.22 times the sum of their covalent radii plus 0.1 Å, and hollows of different stacking aren't told apart. Wavenumbers are with the slab held still, so by the reduced mass the stretch of a bond to one of its atoms is too low, by up to about half where that atom is much the lighter.", "search": "The learned potential PET-MAD relaxed 112 starts, which were made by docking it at random sites. It then tried 96 changes to the lowest. Another learned potential relaxed 144 more starts. DFT relaxed 5 of the proposed structures.", "known_errors": ["Against 9 binding energies of H, O and small molecules on Ru, Rh and Ir, derived from measurements, the mean absolute error was 0.33 eV (29% of the mean size) in rev-vdW-DF2, 0.49 (43%) in r²SCAN+rVV10, 0.33 (29%) in optB88-vdW and 0.29 (25%) in RPBE. In rev-vdW-DF2, all of them were too strong. RPBE's error is mostly that of NH₃ and two alkanes, which it binds too weakly or not at all. In rev-vdW-DF2, 7 differences between them of over 0.2 eV (0.61 on average) were 25% off, and 100% had the right sign. So rev-vdW-DF2 missed our pass mark (0.2 eV and 25%, with differences under 50% off and 85% right in sign). Trends between faces are barely tested. No measured case had a halogen, a precursor or a large ligand, or was on Mo or a compound.", "A random 75 early fragments were searched again, about three times as hard and from another seed. In rev-vdW-DF2 that found a state over 0.1 eV lower (3% of a mean formation energy) in 6 of them, by at most 0.8 eV. The larger ones among them had had about 50 to 65 starts on PET-MAD, where later ones have 112."], "first_starts_that_became_something_else_on_PET-MAD": {"SiOCH(CH2N(CH3)2)(CH3)* + Cl*": 7, "cyclo[CH(CH3)CH2N(CH3)2SiClO]*": 5, "cyclo[CH(CH3)CH2N(CH3)2SiO]* + Cl*": 2}, "formation_energy_eV": {"reaction": "5 CH4(g) + NH3(g) + H2O(g) + SiH4(g) + HCl(g) → SiClOCH(CH2N(CH3)2)(CH3)* + 9 H2(g)", "rev-vdW-DF2": 1.97, "r²SCAN+rVV10": 2.38, "optB88-vdW": 1.84, "RPBE": 5.04, "range": "3.20 eV, 114% of their mean size (0.54 eV without RPBE)", "signs": "agree"}, "in_rev-vdW-DF2": {"bonded": "N to 1 Si; O to 1 Si; Si to 1 Ni and 2 Si", "bonds_to_the_slab_Å": {"N10–Si(s)": [2.15], "O19–Si(s)": [1.89], "Si20–Si(s)": [2.38, 2.42], "Si20–Ni(s)": [2.43]}, "own_bonds_Å": {"C1–C5": 1.51, "C5–C7": 1.53, "C7–N10": 1.5, "N10–C11": 1.49, "N10–C15": 1.48, "C5–O19": 1.49, "O19–Si20": 1.84, "Si20–Cl21": 2.14}, "bader_charge_e": -0.46, "bader_charges_e": {"C1": 0.03, "C5": 0.38, "C7": 0.27, "N10": -1.06, "C11": 0.27, "C15": 0.27, "O19": -1.38, "Si20": 1.15, "Cl21": -0.74}, "work_function_eV": {"clean": 4.74, "with_it": 3.62}, "d_band_centre_of_the_bonded_atoms_when_clean_eV": -2.67, "largest_move_of_a_slab_atom_Å": 0.26, "poses_and_their_eV_above_it_on_the_structures_mesh": [["N to 1 Si; O to 1 Si; Si to 1 Ni and 2 Si", 0.0], ["N to 1 Si; Si to 1 Ni and 2 Si", 0.05], ["N to 1 Si; Si to 1 Ni and 2 Si", 0.09], ["N to 1 Si; O to 1 Si; Si to 1 Ni and 2 Si", 0.16], ["N to 1 Si; Si to 1 Ni and 2 Si", 0.21]], "structure_Å": "C1 0.00 0.00 3.81; H2 -0.07 -1.06 3.54; H3 0.91 0.14 4.41; H4 -0.87 0.28 4.42; C5 0.10 0.84 2.56; H6 1.00 0.54 1.98; C7 0.15 2.36 2.79; H8 0.12 2.56 3.88; H9 -0.72 2.85 2.34; N10 1.36 3.06 2.25; C11 1.29 4.48 2.70; H12 0.35 4.92 2.35; H13 1.34 4.51 3.80; H14 2.13 5.04 2.27; C15 2.62 2.47 2.76; H16 2.76 1.45 2.36; H17 3.46 3.08 2.41; H18 2.61 2.45 3.86; O19 -1.00 0.48 1.62; Si20 -2.68 1.20 1.41; Cl21 -3.15 1.48 3.47; Si(s) 1.44 3.14 0.10; Si(s) -0.47 -0.11 -0.10; Ni(s) -2.34 0.93 -0.98; Si(s) -2.41 3.15 0.07; Si(s) -4.24 -0.12 0.12"}, "run_times": ["a search for a fragment's poses with the learned potential PET-MAD (129 atoms): 1,541 s on 16 vCPUs (Intel Xeon).", "relaxations with a learned potential, and not DFT (129 atoms): 33 s on one shared H100.", "rev-vdW-DF2 relaxation of a slab, 6 runs (108 to 129 atoms): 33 to 398 s each on 16 vCPUs (AMD EPYC, Intel Xeon).", "rev-vdW-DF2 single point on a slab, with a search for lower electronic states, 4 runs (108 to 129 atoms): 26 to 512 s each on 16 vCPUs (AMD EPYC).", "r²SCAN+rVV10 single point on a slab, with a search for lower electronic states, 2 runs (108 to 129 atoms): 154 to 373 s each on 16 vCPUs (AMD EPYC).", "optB88-vdW single point on a slab, with a search for lower electronic states, 2 runs (108 to 129 atoms): 47 to 175 s each on 16 vCPUs (AMD EPYC).", "RPBE single point on a slab, with a search for lower electronic states, 2 runs (108 to 129 atoms): 34 to 66 s each on 16 vCPUs (AMD EPYC).", "rev-vdW-DF2 force constants of an adsorbate by finite differences in the DFT code, 4 runs (129 atoms): 668 to 1,018 s each on 16 vCPUs (AMD EPYC)."]}